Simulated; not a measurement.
{"molecule": "WCp(CO)", "what": "How carbonyl(cyclopentadienyl)tungsten ionises, takes up an electron and breaks into ions, in the gas", "formula": "C6H5OW", "ligands": {"Cp": "cyclopentadienyl", "CO": "carbonyl"}, "about": "Each species is calculated as one molecule in vacuum, in its lowest form found. Molecules are chosen to fill series, and some have never been made.", "series": ["The ions of MCp(CO), in the gas", "The ions of WCp(CO)ₙ, in the gas", "Ions by the loss of Cp from MCp(CO), in the gas", "Ions by the loss of Cp from WCp(CO)ₙ, in the gas", "Ions by the loss of CO from MCp(CO), in the gas"], "method": {"program": "PySCF 2.15.1, with density fitting. Our own code converges most of its orbitals, by direct minimisation, moves the atoms, and does some of its sums in a faster order.", "structures": "Relaxed in ωB97X-D3(BJ) and def2-TZVP (def2-SVP on C and H past 12 atoms), with core potentials beyond Kr, and with diffuse s and p functions for an anion. Differences of its forces gave the harmonic vibrations. Hirshfeld's charges and spins rest on spherical, spin-restricted Hartree–Fock atoms in their ground configurations, with fractional fillings.", "search": "A neutral's shapes, conformers and spins were searched with the learned potential OrbMol-v2, and then with DFT. Each ion was relaxed in its likely spins, first in def2-SVP, from the neutral's structure, from forms that the potential proposed and, with up to 8 atoms, from stretched and bent ones. It's the lowest form that any start reached, even if its bonds changed. Other isomers weren't searched for, and may lie lower.", "energies": "Differences of single points on those structures, with all electrons and scalar relativity (X2C), in x2c-TZVPPall with diffuse s, p and d functions (on H, x2c-TZVPall with a diffuse s). Each electronic state is the lowest found in ωB97X-D3(BJ), and the other methods start from it. Open shells are unrestricted, and so is a singlet where that was found to lower it. The main method is ωB97M-V, whose VV10 term is added after convergence, and B2GP-PLYP is a double hybrid. Each species has the spin that is lowest in ωB97M-V, unless all three other functionals put another lower. PBE0, and r²SCAN more so, tend to spread a hole or an extra electron too widely, which makes such ions too stable. An anion counts only if it holds its electron, in ωB97M-V and at its own structure, since the energy of one that doesn't depends on the basis.", "CCSD(T)": "On BHandHLYP's determinant of the same state, in x2c-QZVPPall with diffuse s to f functions (on H, x2c-TZVPPall with diffuse s and p). The empty orbitals are cut to the natural ones with fillings over about 10⁻⁴, and MP2 adds the rest. The valence is correlated, with the outer core of groups 1 to 12 and the filled d shell of groups 13 and 14. It isn't extrapolated to a complete basis.", "shared_terms": "Every method's value includes the same spin–orbit shift, from two-component X2C with Boettger's screening, in a split-valence basis, with 30% exact and 70% non-collinear Slater exchange, whose spin part is scaled where a transition metal's spin would otherwise change. In tests that scaling itself lowered a state by up to 0.14 eV (2% of an ionisation energy), and which states had it isn't recorded. The shift can also miss much of a degenerate level's lowering, which matters most in small radicals of heavy metals. Adiabatic values and thresholds are for 0 K, with the same unscaled zero-point energies. Vertical ones have none. An affinity is positive where the anion lies below the neutral.", "neutrals_whose_search_was_refined_in_PBE0-D3(BJ)_in_dft": ["Cp", "CO"]}, "checks_against_measurements": ["On 24 measured vertical ionisation energies of transition metals' compounds (d⁰ and d¹⁰ halides and oxides, metallocenes and two carbonyls), ωB97M-V is off by a mean of 0.22 eV (2.3%), which passes the limit of 5% that was set beforehand, as do its trends. It had no case like this one, so this counts as unchecked.", "On 23 measured adiabatic ionisation energies of transition metals' compounds (small oxides, carbonyls, Cp compounds and three monofluorides), ωB97M-V is off by a mean of 0.22 eV (2.9%), which passes the limit of 5% that was set beforehand, as do its trends. It had no case like this one, so this counts as unchecked.", "On 36 measured adiabatic electron affinities of transition metals' compounds (mostly oxides and carbonyls, with only two halides), ωB97M-V is off by a mean of 0.20 eV (9.8%), which passes the limit of 12% that was set beforehand, as do its trends. Its mean signed error is -5.6%, and its largest is 0.82 eV. Its differences between related molecules are 32% off, and 71 of the 72 that are clearly not zero have the right sign. The other methods' mean errors are PBE0-D3(BJ) 9.5% on 36, r²SCAN-D4 10.7% on 36, B2GP-PLYP-D3(BJ) 18.5% on 36, CCSD(T) 4.9% on 30.", "On 14 measured vertical detachment energies (two thirds of them of metal halides' closed-shell anions), ωB97M-V is off by a mean of 0.13 eV (2.7%), but that is too few to judge. It gave no value for 1 more. Its mean signed error is -2.0%, and its largest is 0.22 eV. Its differences between related molecules are 17% off, and 5 of the 5 that are clearly not zero have the right sign. The other methods' mean errors are PBE0-D3(BJ) 11.1% on 14, r²SCAN-D4 15.0% on 14, B2GP-PLYP-D3(BJ) 5.4% on 14, CCSD(T) 1.2% on 14.", "On 16 measured thresholds of dissociative ionisation (of halomethanes, three hydrides and three carbonyls), ωB97M-V is off by a mean of 0.25 eV (2.1%), which passes the limit of 3% that was set beforehand, as do its trends. It had no case like this one, so this counts as unchecked.", "Vertical affinities and the other thresholds have no check of their own."], "check_of_the_search": "120 of these molecules, of up to 25 atoms, were drawn at random and calculated again from other starts, with twice the search. Of 63 main-group ones, 59 kept their ionisation energies and adiabatic affinity within 0.05 eV (about 0.5% of an ionisation energy), and in 1 a value changed by over 0.2 eV or only one search found the ion. Of 57 with a transition metal, 54 kept their ionisation energies and adiabatic affinity within 0.05 eV (about 0.5% of an ionisation energy), and in none a value changed by over 0.2 eV or only one search found the ion.", "check_in_a_second_code": "Psi4 1.11 repeated ωB97M-V's single points for 56 small molecules drawn at random, from its own first guess and with no search for the electronic state. Of 99 adiabatic ionisation energies and affinities, 88 agree within 0.02 eV (about 0.2% of an ionisation energy, or 1% of an affinity), and 9 differ by over 0.1 eV. In 8 of those Psi4's total energies are the higher, as they would be if it stopped in a higher state. The median difference is 0.3 meV. ", "doubts": ["Some of these results are doubtful; see the notes after them."], "ionisation": {"vertical_ionisation_energy": {"eV": {"ωB97M-V": 7.08, "PBE0-D3(BJ)": 7.09, "r²SCAN-D4": 7.09, "B2GP-PLYP-D3(BJ)": 6.95, "CCSD(T)": 7.05}, "agreement": "They agree on its sign, and span 0.14 eV (2% of ωB97M-V's).", "of_which_eV": {"spin–orbit": -0.06}}, "adiabatic_ionisation_energy": {"eV": {"ωB97M-V": 6.49, "PBE0-D3(BJ)": 6.52, "r²SCAN-D4": 6.59, "B2GP-PLYP-D3(BJ)": 6.27, "CCSD(T)": 6.48}, "agreement": "They agree on its sign, and span 0.32 eV (5% of ωB97M-V's).", "of_which_eV": {"zero-point": 0.02, "spin–orbit": -0.06}}, "the_ion's_relaxation_from_the_neutral's_structure_in_ωB97M-V_eV": -0.61, "the_orbital_that_is_emptied_in_ωB97M-V": {"percent_on": {"C 2p": 45, "W 5d": 35, "O 2p": 14, "beyond the free atoms' filled and partly filled shells": 6}, "rms_radius_Å": 2.0, "without_that_electron_it_is_a": "quintet"}}, "attachment": {"vertical_electron_affinity": {"eV": {"ωB97M-V": 0.94, "PBE0-D3(BJ)": 0.65, "r²SCAN-D4": 0.52, "B2GP-PLYP-D3(BJ)": 0.91, "CCSD(T)": 0.84}, "agreement": "They agree on its sign, and span 0.42 eV (45% of ωB97M-V's).", "of_which_eV": {"spin–orbit": 0.05}}, "adiabatic_electron_affinity": {"eV": {"ωB97M-V": 0.98, "PBE0-D3(BJ)": 1.05, "r²SCAN-D4": 1.12, "B2GP-PLYP-D3(BJ)": 1.44, "CCSD(T)": 1.33}, "agreement": "They agree on its sign, and span 0.46 eV (47% of ωB97M-V's).", "of_which_eV": {"zero-point": 0.03, "spin–orbit": 0.11}}, "anion's_vertical_detachment_energy": {"eV": {"ωB97M-V": 1.02, "PBE0-D3(BJ)": 1.04, "r²SCAN-D4": 1.08, "B2GP-PLYP-D3(BJ)": 1.2, "CCSD(T)": 1.19}, "agreement": "They agree on its sign, and span 0.18 eV (18% of ωB97M-V's).", "of_which_eV": {"spin–orbit": -0.03}}, "the_ion's_relaxation_from_the_neutral's_structure_in_ωB97M-V_eV": 0.05, "the_extra_electron's_orbital_in_the_relaxed_anion_in_ωB97M-V": {"percent_on": {"W 6s": 53, "W 5d": 20, "C 2p": 8, "beyond the free atoms' filled and partly filled shells": 17}, "rms_radius_Å": 2.1, "note": "One of the two states is a broken-symmetry singlet, which can make this orbital too local.", "without_that_electron_it_is_a": "doublet"}}, "breaking": {"a_threshold_is": "The least energy that an electron has to bring, for two parts at rest in their lowest forms. An ion can appear later than that, since no barrier or rate of breaking is calculated, and attachment happens only at the molecule's resonances, which aren't calculated either. A negative threshold means that the step gives out energy. To break a bond into neutrals or an ion pair, an electron usually has to excite the molecule first, which can take several eV more than the energy given. Only the breaks that are listed were calculated, and another, such as one within a ligand or the loss of H2 or HX, may need less.", "breaks": [{"parts": [{"species": "W(CO)", "name": "carbonyltungsten", "spins": {"W(CO)": "quintet"}, "notes": ["Its ions weren't calculated here."]}, {"species": "Cp", "name": "cyclopentadienyl radical", "spins": {"Cp": "doublet", "Cp⁺": "triplet", "Cp⁻": "singlet"}, "in_ωB97M-V_eV": {"adiabatic ionisation energy": 8.32, "adiabatic electron affinity": 1.78}}], "thresholds": [{"bond dissociation energy at 0 K": "WCp(CO) → W(CO) + Cp", "eV": {"ωB97M-V": 4.72, "PBE0-D3(BJ)": 4.53, "r²SCAN-D4": 4.41, "B2GP-PLYP-D3(BJ)": 4.8, "CCSD(T)": 4.62}, "agreement": "They agree on its sign, and span 0.39 eV (8% of ωB97M-V's).", "of_which_eV": {"zero-point": -0.18, "spin–orbit": -0.05}}, {"dissociative ionisation": "e⁻ + WCp(CO) → W(CO) + Cp⁺ + 2 e⁻", "eV": {"ωB97M-V": 13.04, "PBE0-D3(BJ)": 12.77, "r²SCAN-D4": 12.61, "B2GP-PLYP-D3(BJ)": 12.99, "CCSD(T)": 13.02}, "agreement": "They agree on its sign, and span 0.43 eV (3% of ωB97M-V's).", "of_which_eV": {"zero-point": -0.1, "spin–orbit": -0.05}, "dissociation_energy_of_WCp(CO)⁺_into_these_in_ωB97M-V_eV": 6.55}, {"dissociative attachment": "e⁻ + WCp(CO) → W(CO) + Cp⁻", "eV": {"ωB97M-V": 2.94, "PBE0-D3(BJ)": 2.8, "r²SCAN-D4": 2.72, "B2GP-PLYP-D3(BJ)": 2.97, "CCSD(T)": 2.81}, "agreement": "They agree on its sign, and span 0.25 eV (9% of ωB97M-V's).", "of_which_eV": {"zero-point": -0.17, "spin–orbit": -0.05}, "dissociation_energy_of_WCp(CO)⁻_into_these_in_ωB97M-V_eV": 3.92}]}, {"parts": [{"species": "WCp", "name": "(cyclopentadienyl)tungsten", "spins": {"WCp": "quartet", "WCp⁺": "quintet", "WCp⁻": "triplet"}, "in_ωB97M-V_eV": {"adiabatic ionisation energy": 6.2, "adiabatic electron affinity": 0.8}}, {"species": "CO", "name": "carbon monoxide", "spins": {"CO": "singlet", "CO⁺": "doublet"}, "in_ωB97M-V_eV": {"adiabatic ionisation energy": 14.21}, "notes": ["No form of CO⁻ was found that holds its electron and lies less than 1 eV above CO, in ωB97X-D3(BJ) and without zero-point energy."]}], "thresholds": [{"bond dissociation energy at 0 K": "WCp(CO) → WCp + CO", "eV": {"ωB97M-V": 2.31, "PBE0-D3(BJ)": 2.57, "r²SCAN-D4": 2.7, "B2GP-PLYP-D3(BJ)": 2.28, "CCSD(T)": 2.19}, "agreement": "They agree on its sign, and span 0.51 eV (22% of ωB97M-V's).", "of_which_eV": {"zero-point": -0.13, "spin–orbit": -0.15}}, {"dissociative ionisation": "e⁻ + WCp(CO) → WCp⁺ + CO + 2 e⁻", "eV": {"ωB97M-V": 8.51, "PBE0-D3(BJ)": 8.79, "r²SCAN-D4": 8.92, "B2GP-PLYP-D3(BJ)": 8.58, "CCSD(T)": 8.51}, "agreement": "They agree on its sign, and span 0.41 eV (5% of ωB97M-V's).", "of_which_eV": {"zero-point": -0.08, "spin–orbit": -0.07}, "dissociation_energy_of_WCp(CO)⁺_into_these_in_ωB97M-V_eV": 2.03}, {"dissociative ionisation": "e⁻ + WCp(CO) → WCp + CO⁺ + 2 e⁻", "eV": {"ωB97M-V": 16.53, "PBE0-D3(BJ)": 16.54, "r²SCAN-D4": 16.54, "B2GP-PLYP-D3(BJ)": 16.3, "CCSD(T)": 16.19}, "agreement": "They agree on its sign, and span 0.35 eV (2% of ωB97M-V's).", "of_which_eV": {"zero-point": -0.13, "spin–orbit": -0.15}, "dissociation_energy_of_WCp(CO)⁺_into_these_in_ωB97M-V_eV": 10.04}, {"dissociative attachment": "e⁻ + WCp(CO) → WCp⁻ + CO", "eV": {"ωB97M-V": 1.52, "PBE0-D3(BJ)": 1.89, "r²SCAN-D4": 1.91, "B2GP-PLYP-D3(BJ)": 1.56, "CCSD(T)": 1.17}, "agreement": "They agree on its sign, and span 0.74 eV (49% of ωB97M-V's).", "of_which_eV": {"zero-point": -0.16, "spin–orbit": -0.18}, "dissociation_energy_of_WCp(CO)⁻_into_these_in_ωB97M-V_eV": 2.5}, {"ion pair": "e⁻ + WCp(CO) → WCp⁻ + CO⁺ + e⁻", "eV": {"ωB97M-V": 15.73, "PBE0-D3(BJ)": 15.87, "r²SCAN-D4": 15.75, "B2GP-PLYP-D3(BJ)": 15.59, "CCSD(T)": 15.17}, "agreement": "They agree on its sign, and span 0.70 eV (4% of ωB97M-V's).", "of_which_eV": {"zero-point": -0.15, "spin–orbit": -0.18}}]}], "notes": ["Some or all of the channels that give an ion of W(CO) are missing here, and they may need much less than those given."]}, "structures": [{"species": "WCp(CO)", "spin": "sextet", "⟨S²⟩_in_ωB97M-V": 8.77, "spins_relaxed": ["doublet", "quartet", "sextet"], "electronic_energies_of_other_low_spins_over_this_one_eV": {"doublet": {"ωB97M-V": 0.13, "PBE0-D3(BJ)": 0.08, "r²SCAN-D4": 0.08, "B2GP-PLYP-D3(BJ)": -0.29}, "quartet": {"ωB97M-V": 0.29, "PBE0-D3(BJ)": 0.31, "r²SCAN-D4": 0.32, "B2GP-PLYP-D3(BJ)": 0.2}}, "starts_relaxed": {"by the learned potential": 126, "by DFT": 5}, "in_ωB97X-D3(BJ)": {"parts": [{"part": "W", "count": 1, "Hirshfeld_charge_e": 0.18, "Hirshfeld_spin": 3.75}, {"part": "Cp", "count": 1, "distances_Å": {"W–C": [2.376, 2.376, 2.376, 2.376, 2.376]}, "Hirshfeld_charge_e": 0.01, "Hirshfeld_spin": 0.44}, {"part": "CO", "count": 1, "distances_Å": {"W–C": 2.001}, "Hirshfeld_charge_e": -0.18, "Hirshfeld_spin": 0.81}], "angles_degrees": {"C–W–Cp": [180]}, "zero_point_energy_eV": 2.514, "atoms_Å": "W 0.000 0.000 0.000; C 0.635 2.280 -0.214; C 0.787 1.671 -1.494; C -0.504 1.267 -1.946; C -1.453 1.626 -0.944; C -0.749 2.252 0.126; H 1.436 2.702 0.393; H 1.723 1.547 -2.038; H -0.727 0.780 -2.894; H -2.529 1.461 -0.993; H -1.192 2.649 1.038; C 0.251 -1.782 0.874; O 0.398 -2.820 1.381"}}, {"species": "WCp(CO)⁺", "spin": "triplet", "⟨S²⟩_in_ωB97M-V": 2.01, "spins_relaxed": ["singlet", "triplet", "quintet", "septet"], "electronic_energies_of_other_low_spins_over_this_one_eV": {"quintet": {"ωB97M-V": 0.26, "PBE0-D3(BJ)": 0.32, "r²SCAN-D4": 0.33, "B2GP-PLYP-D3(BJ)": 0.47}, "singlet": {"ωB97M-V": 0.27, "PBE0-D3(BJ)": 0.34, "r²SCAN-D4": 0.31, "B2GP-PLYP-D3(BJ)": 0.31, "note": "This is a mixture of spins (⟨S²⟩ is 1.00 in ωB97M-V), so the pure singlet's gap may differ much. It's probably about twice as large."}}, "starts_relaxed": {"by the learned potential": 72, "by DFT": 8}, "in_ωB97X-D3(BJ)": {"parts": [{"part": "W", "count": 1, "Hirshfeld_charge_e": 0.59, "Hirshfeld_spin": 1.66}, {"part": "Cp", "count": 1, "distances_Å": {"W–C": [2.182, 2.182, 2.254, 2.254, 2.332]}, "Hirshfeld_charge_e": 0.34, "Hirshfeld_spin": 0.18}, {"part": "CO", "count": 1, "distances_Å": {"W–C": 2.021}, "Hirshfeld_charge_e": 0.06, "Hirshfeld_spin": 0.15}], "angles_degrees": {"C–W–Cp": [114]}, "zero_point_energy_eV": 2.534, "atoms_Å": "W 0.000 0.000 0.000; C -1.758 1.271 0.238; C -0.628 1.879 0.916; C 0.336 2.227 -0.092; C -0.192 1.880 -1.367; C -1.458 1.263 -1.167; H -2.698 0.960 0.694; H -0.556 2.111 1.978; H 1.306 2.692 0.094; H 0.315 2.008 -2.326; H -2.103 0.859 -1.950; C -0.579 -0.859 1.735; O -1.002 -1.191 2.738"}}, {"species": "WCp(CO)⁻", "spin": "singlet", "⟨S²⟩_in_ωB97M-V": 0.77, "spins_relaxed": ["singlet", "triplet", "quintet", "septet"], "electronic_energies_of_other_low_spins_over_this_one_eV": {"triplet": {"ωB97M-V": 0.08, "PBE0-D3(BJ)": -0.01, "r²SCAN-D4": -0.02, "B2GP-PLYP-D3(BJ)": 0.07}, "quintet": {"ωB97M-V": -0.07, "PBE0-D3(BJ)": 0.08, "r²SCAN-D4": 0.09, "B2GP-PLYP-D3(BJ)": 0.27}}, "starts_relaxed": {"by the learned potential": 72, "by DFT": 8}, "in_ωB97X-D3(BJ)": {"parts": [{"part": "W", "count": 1, "Hirshfeld_charge_e": -0.15, "Hirshfeld_spin": 0.02}, {"part": "Cp", "count": 1, "distances_Å": {"W–C": [2.255, 2.255, 2.296, 2.296, 2.384]}, "Hirshfeld_charge_e": -0.38, "Hirshfeld_spin": -0.03}, {"part": "CO", "count": 1, "distances_Å": {"W–C": 1.899}, "Hirshfeld_charge_e": -0.47, "Hirshfeld_spin": 0.0}], "angles_degrees": {"C–W–Cp": [119]}, "zero_point_energy_eV": 2.483, "atoms_Å": "W 0.000 0.000 0.000; C 0.994 1.933 0.599; C 1.449 1.573 -0.716; C 0.312 1.625 -1.591; C -0.825 2.068 -0.853; C -0.413 2.201 0.505; H 1.615 2.026 1.490; H 2.476 1.342 -0.999; H 0.328 1.392 -2.656; H -1.833 2.209 -1.241; H -1.055 2.489 1.339; C 1.416 -1.014 0.758; O 2.432 -1.435 1.218"}}], "notes_on_the_results": {"doubts": ["ωB97M-V is 0.56 eV from CCSD(T) for e⁻ + WCp(CO) → WCp⁻ + CO⁺ + e⁻, so the main value is unsure.", "The methods disagree on the spin of WCp(CO): the doublet is lower in B2GP-PLYP-D3(BJ), by up to 0.29 eV. The relaxed WCp(CO) is taken as the sextet in every method.", "The methods disagree on the spin of WCp(CO)⁻: the triplet is lower in r²SCAN-D4, by up to 0.02 eV. The relaxed WCp(CO)⁻ is taken as the singlet in every method.", "The methods disagree on the spin of WCp(CO)⁻: the quintet is lower in ωB97M-V, by up to 0.07 eV. The relaxed WCp(CO)⁻ is taken as the singlet in every method.", "In ωB97M-V, WCp(CO)⁻ is a mixture of spins (⟨S²⟩ is 0.77, against 0.00 for a pure singlet), and no energy is corrected for that.", "The triplet of W(CO) lies too close to its quintet to be sure of its spin.", "The sextet of WCp lies too close to its quartet to be sure of its spin.", "WCp keeps 1 imaginary mode, of up to 73i cm⁻¹, which pushing the atoms that way didn't remove.", "The methods disagree on the spin of WCp⁺: the triplet is lower in B2GP-PLYP-D3(BJ), by up to 0.04 eV. The relaxed WCp⁺ is taken as the quintet in every method.", "The methods disagree on the spin of WCp⁻: the singlet is lower in B2GP-PLYP-D3(BJ), by up to 0.04 eV. The relaxed WCp⁻ is taken as the triplet in every method.", "The quintet of WCp⁻ lies too close to its triplet to be sure of its spin.", "The septet of WCp⁻ lies too close to its triplet to be sure of its spin.", "In the reference determinant of B2GP-PLYP-D3(BJ), WCp⁻ is a mixture of spins (⟨S²⟩ is 2.57, against 2.00 for a pure triplet), which makes B2GP-PLYP-D3(BJ) less sure.", "In the reference determinant of CCSD(T), WCp(CO) at the anion's structure is a mixture of spins (⟨S²⟩ is 0.92, against 0.75 for a pure doublet), which makes CCSD(T) and B2GP-PLYP-D3(BJ) less sure.", "In ωB97M-V the relaxed WCp(CO)⁻ is 0.05 eV higher than at the neutral's structure, so it isn't that method's lowest form."]}, "run_times": ["search over shapes, conformers and spins, with the learned potential OrbMol-v2, 3 runs (3 to 13 atoms): 16 to 120 s each on 4 vCPUs (AMD EPYC).", "ωB97X-D3(BJ) relaxations of a neutral species, with its vibrations, and its single points in four functionals and with spin–orbit coupling, and its ions at that structure, its Hartree–Fock orbitals and its dipole in small fields, in PySCF, 2 runs (11 to 13 atoms): 2,002 to 2,792 s each on 8 vCPUs (AMD EPYC, Intel Xeon).", "CCSD(T) in a quadruple-zeta basis, in PySCF, 6 runs (13 atoms): 5,045 to 10,986 s each on 32 vCPUs (AMD EPYC, Intel Xeon).", "search over the ions' shapes, conformers and spins, with the learned potential OrbMol-v2, 3 runs (10 to 13 atoms): 28 to 120 s each on 4 vCPUs (AMD EPYC).", "ωB97X-D3(BJ) relaxations of a cation, with its vibrations, and its single points in four functionals and with spin–orbit coupling, in PySCF, 2 runs (11 to 13 atoms): 1,212 to 1,746 s each on 8 vCPUs (AMD EPYC).", "ωB97X-D3(BJ) relaxations of an anion, with its vibrations, and its single points in four functionals and with spin–orbit coupling, in PySCF, 2 runs (11 to 13 atoms): 2,667 to 3,289 s each on 8 vCPUs (AMD EPYC).", "ωB97X-D3(BJ) relaxations of a neutral species, with its vibrations, and its single points in four functionals and with spin–orbit coupling, in PySCF (3 atoms): 781 s on 4 vCPUs (AMD EPYC).", "CCSD(T) in a quadruple-zeta basis, in PySCF, 4 runs (3 to 10 atoms): 145 to 487 s each on 8 vCPUs (AMD EPYC, Intel Xeon).", "ωB97X-D3(BJ) relaxations of a neutral species, with its vibrations, and its single points in four functionals and with spin–orbit coupling, and its ions at that structure, its Hartree–Fock orbitals and its dipole in small fields, in PySCF, 2 runs (2 to 10 atoms): 21 to 519 s each on 4 vCPUs (AMD EPYC).", "ωB97X-D3(BJ) relaxations of a cation, with its vibrations, and its single points in four functionals and with spin–orbit coupling, in PySCF, 2 runs (2 to 10 atoms): 26 to 537 s each on 4 vCPUs (AMD EPYC).", "ωB97X-D3(BJ) relaxations of an anion, with its vibrations, and its single points in four functionals and with spin–orbit coupling, in PySCF (10 atoms): 441 s on 4 vCPUs (AMD EPYC).", "CCSD(T) in a quadruple-zeta basis, in PySCF, 6 runs (11 atoms): 931 to 7,100 s each on 16 vCPUs (AMD EPYC, Intel Xeon).", "CCSD(T) in a quadruple-zeta basis, in PySCF, 2 runs (2 atoms): 7 to 11 s each on 4 vCPUs (AMD EPYC).", "ωB97X-D3(BJ) relaxations of an anion, in PySCF (2 atoms): 14 s on 4 vCPUs (AMD EPYC).", "a repeat of two charges' ωB97M-V single points, for the orbital between them, in PySCF (13 atoms): 260 s on 8 vCPUs (AMD EPYC)."]}